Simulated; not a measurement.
{"fragment": "Si2", "formula": "Si2", "face": "IrAl(110)", "about": "Part of a survey of atoms and small clusters of C, B, Si and P, some with N or O, which a precursor or co-reactant might leave in the thermal atomic layer deposition of IrAl on itself. The slab was cut from the crystal at rev-vdW-DF2's lattice (a = 3.006 Å), and is 6.5 Å thick, with its lowest 50% of atoms held and Al and Ir outermost. In rev-vdW-DF2 it had the lowest surface energy, by only 1 to 3%, of 8 endings of 5 low-index faces that aren't polar, each in its smallest cell, at chemical potentials midway between those of the film's equilibria with its two neighbouring solids. In rev-vdW-DF2's tests of this slab with Cl, CO and an adatom, a finer k-mesh than the energies' moved an energy of adsorption by up to 0.04 eV (2.2%), a wider cell (where the site was the same) by 0.02 eV (1.0%), and more held layers by 0.08 eV (4.1%), where the percentages are of those energies' mean size.", "method": "Plane-wave PAW DFT. rev-vdW-DF2 made the structures and vibrations, from starts that learned potentials proposed, and r²SCAN+rVV10, optB88-vdW and RPBE are single points on those structures. optB88-vdW is close kin to rev-vdW-DF2, so their agreement shows little, and RPBE has no dispersion, so it binds large fragments too weakly. A star marks what is adsorbed. Each fragment is alone in its cell on a clean face, where a film that grows is crowded and rough. Energies are electronic, with no zero-point energy unless they say so. The slab is Al32Ir32, with its lowest 32 atoms held, in a cell of 1.02 nm² by 22.5 Å, with a dipole correction. Its k-mesh is 2×2 shifted for structures and 3×3 for energies, which are extrapolated from a Gaussian smearing of 0.2 eV. Each energy had a search for lower electronic states. rev-vdW-DF2's also tested for a magnet, and the other methods have spin only where it found one. Free molecules and solids were relaxed in rev-vdW-DF2 too, in cells and meshes of their own, and each method has one cutoff for them and the slab. Atoms count as bonded within 1.22 times the sum of their covalent radii plus 0.1 Å, and hollows of different stacking aren't told apart. Wavenumbers are with the slab held still, so by the reduced mass the stretch of a bond to one of its atoms is too low, by up to about half where that atom is much the lighter.", "search": "The learned potential PET-MAD relaxed 40 starts, which were made by docking it at random sites. It then tried 16 changes to the lowest. Another learned potential relaxed 48 more starts. DFT relaxed 2 of the proposed structures.", "known_errors": ["Against 9 binding energies of H, O and small molecules on Ru, Rh and Ir, derived from measurements, the mean absolute error was 0.33 eV (29% of the mean size) in rev-vdW-DF2, 0.49 (43%) in r²SCAN+rVV10, 0.33 (29%) in optB88-vdW and 0.29 (25%) in RPBE. In rev-vdW-DF2, all of them were too strong. RPBE's error is mostly that of NH₃ and two alkanes, which it binds too weakly or not at all. In rev-vdW-DF2, 7 differences between them of over 0.2 eV (0.61 on average) were 25% off, and 100% had the right sign. So rev-vdW-DF2 missed our pass mark (0.2 eV and 25%, with differences under 50% off and 85% right in sign). Trends between faces are barely tested. No measured case had a halogen, a precursor or a large ligand, or was on Mo or a compound.", "No measured case had B, Si, P, a bare cluster or a C–C scission, and the error in an energy of formation grows with each atom.", "A random 75 early fragments were searched again, about three times as hard and from another seed. In rev-vdW-DF2 that found a state over 0.1 eV lower (3% of a mean formation energy) in 6 of them, by at most 0.8 eV. The larger ones among them had had about 50 to 65 starts on PET-MAD, where later ones have 112."], "first_starts_that_became_something_else_on_PET-MAD": {"2 Si*": 15}, "formation_energy_eV": {"reaction": "2 SiH4(g) → Si2* + 4 H2(g)", "rev-vdW-DF2": -1.01, "r²SCAN+rVV10": -1.02, "optB88-vdW": -0.74, "RPBE": -0.52, "range": "0.50 eV, 61% of their mean size (0.28 eV without RPBE)", "signs": "agree"}, "formation_energy_per_atom_eV": {"rev-vdW-DF2": -0.51, "r²SCAN+rVV10": -0.51, "optB88-vdW": -0.37, "RPBE": -0.26}, "in_rev-vdW-DF2": {"bonded": "Si to 1 Al and 2 Ir; Si to 2 Al and 1 Ir", "bonds_to_the_slab_Å": {"Si1–Ir(s)": [2.4, 2.42], "Si1–Al(s)": [2.62], "Si2–Ir(s)": [2.5], "Si2–Al(s)": [2.53, 2.54]}, "own_bonds_Å": {"Si1–Si2": 2.49}, "bader_charge_e": 0.25, "bader_charges_e": {"Si1": 0.43, "Si2": -0.18}, "work_function_eV": {"clean": 5.22, "with_it": 5.04}, "d_band_centre_of_the_bonded_atoms_when_clean_eV": -1.69, "largest_move_of_a_slab_atom_Å": 0.31, "wavenumbers_cm-1": "104 174 198 247 268 290", "poses_and_their_eV_above_it_on_the_structures_mesh": [["Si to 1 Al and 2 Ir; Si to 2 Al and 1 Ir", 0.0], ["Si to 2 Al and 1 Ir; Si to 1 Al and 2 Ir", 0.0]], "structure_Å": "Si1 0.00 0.00 1.69; Si2 -0.83 2.35 1.71; Al(s) -1.53 0.90 -0.24; Ir(s) -0.46 -1.48 -0.13; Ir(s) 1.21 1.03 -0.13; Al(s) 0.52 3.58 -0.06; Ir(s) -2.16 3.39 -0.14"}, "run_times": ["a search for a fragment's poses with the learned potential PET-MAD (66 atoms): 179 s on 16 vCPUs (Intel Xeon).", "relaxations with a learned potential, and not DFT (66 atoms): 3 s on one shared H100.", "rev-vdW-DF2 relaxation of a slab, 3 runs (64 to 66 atoms): 18 to 54 s each on 16 vCPUs (AMD EPYC, Intel Xeon).", "rev-vdW-DF2 single point on a slab, with a search for lower electronic states, 3 runs (64 to 66 atoms): 18 to 282 s each on 16 vCPUs (AMD EPYC, Intel Xeon).", "r²SCAN+rVV10 single point on a slab, with a search for lower electronic states, 2 runs (64 to 66 atoms): 67 to 91 s each on 16 vCPUs (AMD EPYC).", "optB88-vdW single point on a slab, with a search for lower electronic states, 2 runs (64 to 66 atoms): 24 to 38 s each on 16 vCPUs (AMD EPYC).", "RPBE single point on a slab, with a search for lower electronic states, 2 runs (64 to 66 atoms): 18 to 26 s each on 16 vCPUs (AMD EPYC).", "rev-vdW-DF2 force constants of an adsorbate by finite differences in the DFT code (66 atoms): 305 s on 16 vCPUs (Intel Xeon)."]}